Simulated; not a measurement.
{"fragment": "PF3", "formula": "PF3", "face": "RhAl(110)", "about": "Part of a network of reactions for the thermal atomic layer deposition of RhAl on itself. The slab was cut from the crystal at rev-vdW-DF2's lattice (a = 2.990 Å), and is 6.4 Å thick, with its lowest 50% of atoms held and Al and Rh outermost. In rev-vdW-DF2 it had the lowest surface energy of 8 endings of 5 low-index faces that aren't polar, each in its smallest cell, at chemical potentials midway between those of the film's equilibria with its two neighbouring solids. In rev-vdW-DF2's tests of this slab with Cl, CO and an adatom, a finer k-mesh than the energies' moved an energy of adsorption by up to 0.04 eV (2.3%), a wider cell (where the site was the same) by 0.009 eV (0.5%), and more held layers by 0.06 eV (3.7%), where the percentages are of those energies' mean size.", "method": "Plane-wave PAW DFT. rev-vdW-DF2 made the structures and vibrations, from starts that learned potentials proposed, and r²SCAN+rVV10, optB88-vdW and RPBE are single points on those structures. optB88-vdW is close kin to rev-vdW-DF2, so their agreement shows little, and RPBE has no dispersion, so it binds large fragments too weakly. A star marks what is adsorbed. Each fragment is alone in its cell on a clean face, where a film that grows is crowded and rough. Energies are electronic, with no zero-point energy unless they say so. The slab is Al32Rh32, with its lowest 32 atoms held, in a cell of 1.01 nm² by 22.5 Å, with a dipole correction. Its k-mesh is 2×2 shifted for structures and 3×3 for energies, which are extrapolated from a Gaussian smearing of 0.2 eV. Each energy had a search for lower electronic states. rev-vdW-DF2's also tested for a magnet, and the other methods have spin only where it found one. Free molecules and solids were relaxed in rev-vdW-DF2 too, in cells and meshes of their own, and each method has one cutoff for them and the slab. Atoms count as bonded within 1.22 times the sum of their covalent radii plus 0.1 Å, and hollows of different stacking aren't told apart. Wavenumbers are with the slab held still, so by the reduced mass the stretch of a bond to one of its atoms is too low, by up to about half where that atom is much the lighter.", "search": "The learned potential PET-MAD relaxed 112 starts, which were made by docking it at random sites. It then tried 64 changes to the lowest. Another learned potential relaxed 144 more starts. DFT relaxed 2 of the proposed structures.", "known_errors": ["Against 9 binding energies of H, O and small molecules on Ru, Rh and Ir, derived from measurements, the mean absolute error was 0.33 eV (29% of the mean size) in rev-vdW-DF2, 0.49 (43%) in r²SCAN+rVV10, 0.33 (29%) in optB88-vdW and 0.29 (25%) in RPBE. In rev-vdW-DF2, all of them were too strong. RPBE's error is mostly that of NH₃ and two alkanes, which it binds too weakly or not at all. In rev-vdW-DF2, 7 differences between them of over 0.2 eV (0.61 on average) were 25% off, and 100% had the right sign. So rev-vdW-DF2 missed our pass mark (0.2 eV and 25%, with differences under 50% off and 85% right in sign). Trends between faces are barely tested. No measured case had a halogen, a precursor or a large ligand, or was on Mo or a compound.", "A random 75 early fragments were searched again, about three times as hard and from another seed. In rev-vdW-DF2 that found a state over 0.1 eV lower (3% of a mean formation energy) in 6 of them, by at most 0.8 eV. The larger ones among them had had about 50 to 65 starts on PET-MAD, where later ones have 112."], "first_starts_that_became_something_else_on_PET-MAD": {"PF2* + F*": 27, "PF* + 2 F*": 10}, "adsorption_energy_eV": {"reaction": "PF3(g) → PF3*", "rev-vdW-DF2": -1.74, "r²SCAN+rVV10": -2.14, "optB88-vdW": -1.7, "RPBE": -1.19, "range": "0.95 eV, 56% of their mean size (0.44 eV without RPBE)", "signs": "agree"}, "formation_energy_eV": {"reaction": "3 HF(g) + PH3(g) → PF3* + 3 H2(g)", "rev-vdW-DF2": -3.14, "r²SCAN+rVV10": -3.54, "optB88-vdW": -3.24, "RPBE": -2.21, "range": "1.33 eV, 44% of their mean size (0.40 eV without RPBE)", "signs": "agree"}, "desorption": {"about": "Whole, by detailed balance with an ideal gas, assuming that every collision sticks with no barrier, on 15 sites a nm². It may react sooner. The adsorbate's atoms vibrate harmonically on a rigid slab, with imaginary modes and those under 50 cm⁻¹ raised to that, which understates the entropy of what is loosely bound.", "°C": [200, 300, 400], "rev-vdW-DF2_zero_point_change_on_adsorbing_eV": 0.05, "free_energy_of_adsorption_at_10_Pa_eV": {"rev-vdW-DF2": [-0.47, -0.22, 0.03], "r²SCAN+rVV10": [-0.87, -0.62, -0.37], "optB88-vdW": [-0.43, -0.18, 0.07], "RPBE": [0.08, 0.33, 0.58]}, "log10_rate_constant_per_s": {"rev-vdW-DF2": [-1.0, 2.0, 4.1], "r²SCAN+rVV10": [-5.3, -1.6, 1.1], "optB88-vdW": [-0.6, 2.3, 4.4], "RPBE": [4.8, 6.8, 8.2], "range": [10.1, 8.4, 7.1], "range_without_RPBE": [4.7, 3.9, 3.3]}}, "in_rev-vdW-DF2": {"bonded": "P to 1 Rh", "bonds_to_the_slab_Å": {"P2–Rh(s)": [2.18]}, "own_bonds_Å": {"F1–P2": 1.58, "P2–F3": 1.58, "P2–F4": 1.58}, "bader_charge_e": -0.03, "bader_charges_e": {"F1": -0.81, "P2": 2.38, "F3": -0.8, "F4": -0.81}, "work_function_eV": {"clean": 5.05, "with_it": 5.18}, "d_band_centre_of_the_bonded_atoms_when_clean_eV": -1.61, "largest_move_of_a_slab_atom_Å": 0.21, "wavenumbers_cm-1": "17 40 45 188 191 201 348 349 490 805 806 813", "structure_Å": "F1 0.00 0.00 2.98; P2 -1.38 0.04 2.20; F3 -2.10 -1.10 3.02; F4 -2.01 1.27 2.99; Rh(s) -1.40 0.01 0.02"}, "run_times": ["a search for a fragment's poses with the learned potential PET-MAD (68 atoms): 259 s on 16 vCPUs (AMD EPYC).", "relaxations with a learned potential, and not DFT (68 atoms): 20 s on one shared H100.", "rev-vdW-DF2 relaxation of a slab, 3 runs (64 to 68 atoms): 21 to 53 s each on 16 vCPUs (AMD EPYC).", "rev-vdW-DF2 single point on a slab, with a search for lower electronic states, 3 runs (64 to 68 atoms): 12 to 503 s each on 16 vCPUs (AMD EPYC, Intel Xeon).", "r²SCAN+rVV10 single point on a slab, with a search for lower electronic states, 2 runs (64 to 68 atoms): 55 to 63 s each on 16 vCPUs (AMD EPYC).", "optB88-vdW single point on a slab, with a search for lower electronic states, 2 runs (64 to 68 atoms): 19 to 42 s each on 16 vCPUs (AMD EPYC, Intel Xeon).", "RPBE single point on a slab, with a search for lower electronic states, 2 runs (64 to 68 atoms): 16 to 40 s each on 16 vCPUs (AMD EPYC, Intel Xeon).", "rev-vdW-DF2 force constants of an adsorbate by finite differences in the DFT code (68 atoms): 662 s on 16 vCPUs (Intel Xeon)."]}